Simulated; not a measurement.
{"formula": "C22H8F8", "space_group": "P-1", "property": "point defect", "of": {"defect": "O on F's site", "site": ["F", "2i", 0.238, 0.7967, 0.226]}, "method": {"name": "HSE06 supercell at one k-point, with the atoms held where r²SCAN+rVV10 left them after a search in PBEsol, and corrected for its size", "program": "VASP 6.6.1, with our DFT code for the band gap and the permittivities, and pydefect 0.10.1 for the correction"}, "notes": ["Only the nearest neighbours are listed, so longer bonds may be left out.", "The remaining notes are on the crystal's structure and ground state.", "In a crystal of molecules, the gap in r²SCAN+rVV10 was typically 35 to 45% narrower than by G₀W₀ in our tests."], "caution": "Some of these results are doubtful; see the notes after them.", "values": {"host_band_gap_eV": 3.43, "stable_charges": [0, -1], "transition_levels": [{"charges": "0/-1", "above_valence_band_eV": 1.71, "below_conduction_band_eV": 1.72}]}, "structure": {"cell": {"a": 6.261, "b": 7.009, "c": 9.538, "alpha": 75.57, "beta": 72.26, "gamma": 86.93}, "sites": [["C", "2i", 0.03, 0.365, 0.2498], ["C", "2i", 0.0318, 0.4403, 0.1023], ["C", "2i", 0.0675, 0.8798, 0.1781], ["C", "2i", 0.0941, 0.9537, 0.022], ["C", "2i", 0.1316, 0.1075, 0.714], ["C", "2i", 0.1643, 0.4886, 0.937], ["C", "2i", 0.1804, 0.6365, 0.6391], ["C", "2i", 0.2952, 0.9411, 0.907], ["C", "2i", 0.3153, 0.0182, 0.7566], ["C", "2i", 0.3719, 0.5681, 0.678], ["C", "2i", 0.3688, 0.4917, 0.8305], ["H", "2i", 0.177, 0.3075, 0.2821], ["H", "2i", 0.1927, 0.695, 0.5204], ["H", "2i", 0.5201, 0.4409, 0.8586], ["H", "2i", 0.5299, 0.5762, 0.5888], ["F", "2i", 0.1514, 0.1753, 0.5672], ["F", "2i", 0.238, 0.7967, 0.226], ["F", "2i", 0.4729, 0.8512, 0.9413], ["F", "2i", 0.4935, 0.9927, 0.3501]], "relaxed_in": "r²SCAN+rVV10", "starting_structure": "a measured one from the Crystallography Open Database"}, "ground_state": {"method": "r²SCAN+rVV10", "program": "our DFT code", "energy_above_hull_meV_per_atom": 388, "magnetic_order": "none"}, "notes_on_the_results": {"notes": ["Charges from +1 to −1 were calculated, in a supercell of 114 atoms whose images lie 9.6 Å apart. There, at one mean-value k-point, away from Γ, VASP relaxed ten defect structures with PBEsol, and then, with r²SCAN+rVV10, the best at each charge that the defect held. A relaxation stops, often at its first step in the second functional, once it is predicted to gain under 4 meV more in the first or 8 meV in the second, and that gain is counted. One that runs out of steps may have up to 50 meV left. The size correction (after Kumagai and Oba) uses a static permittivity of 2.3 to 3.8 by axis. Of three sites it is on the one that is lowest at a charge of −1, by 0.02 and 0.04 eV in PBEsol. Its other charges were started only there, and on another site its levels may differ. Of the four sites that F has, only three were calculated.", "VASP then ran HSE06 on two of the defect's structures and on the perfect cell, with the atoms held. Those are the states that were stable in r²SCAN or might become so, and the hybrid hasn't tested any other charge. The valence-band top is the perfect cell's highest level, moved by r²SCAN's step from its k-point to the true top, and the gap of 3.4 eV is HSE06's by our DFT code.", "As the Fermi level rises through the gap, the defect's charge goes from 0 to −1. (0/−1) lies 1.71 eV above the valence-band top and 1.72 eV below the conduction-band bottom. No positive state was found to be stable in the gap.", "Counting from the valence-band top, the study from r²SCAN+rVV10's energies, in the same gap, has (0/−1) at 1.66 eV.", "At a charge of −1, it has 1 C at 1.27 Å, where F had 1 C at 1.34 Å. At a charge of 0, with one unpaired electron and 57% of the atoms' spin on one O and two C, it has 1 C at 1.24 Å, where F had 1 C at 1.34 Å.", "HSE06 often makes so wide a gap too narrow, by a few tenths of an eV or, in the widest, by over 2 eV, so levels may lie further from one edge or both than is given, and one just inside the true gap may be missed.", "The remaining notes are on the crystal's structure and ground state.", "Its volume ends 6% smaller than in the measured structure from which it began. The calculation leaves out thermal and zero-point expansion."], "on_the_method": {"known_error": "Only two deep acceptors' levels were checked, which were 0.06 and 0.13 eV deeper than measured."}}, "run_times": {"this_property": ["Our DFT code, r²SCAN single point, 2 runs (38 atoms): 5 s (30 k-points) and 18 s (120 k-points) on 16 vCPUs (AMD EPYC).", "Our DFT code, r²SCAN single point with band energies, 3 runs (38 atoms): from 11 s (48 k-points, bands at 4 k-points) to 20 s (30 k-points, bands at 106 k-points) on 16 vCPUs, summing to 44 s.", "Our DFT code, HSE06 single point with band energies (38 atoms, 30 k-points, bands at 3 k-points): 4.3 min on 16 vCPUs (Intel Xeon).", "Our DFT code, r²SCAN DFPT Γ-point phonons, permittivity and Born charges with their ground state (38 atoms, 48 k-points, further k-points of its own for the field's response): 2.9 min on 16 vCPUs (Intel Xeon).", "pydefect, finite-size charge corrections, 11 runs: 2 to 6 s each on 4 vCPUs, summing to 29 s.", "Its runs, timed or not, include those on the perfect crystal, and the semilocal search for the defect's structures."]}}